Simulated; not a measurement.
{"formula": "RuBrCl5", "space_group": "C2/c", "property": "refractive index and optical absorption", "method": {"name": "r²SCAN+rVV10 by independent particles, moved to HSE06's gap, without excitons, local fields, phonons or spin–orbit coupling", "program": "dft", "known_error": "We have no test on magnets, and in our tests on 54 other crystals with direct gaps over 1.2 eV, it missed the refractive index measured below the gap by 3% on average."}, "notes": ["The onsets share the error of HSE06's gap. In our one test on a magnet of a 4d or 5d metal HSE06's gap was about 2 eV wider than the measured one, and in 44 magnetic insulators of 3d metals it missed by 0.7 eV on average.", "The remaining notes are on the crystal's structure and ground state.", "Without a U, the gap in r²SCAN+rVV10 of a compound with moments on an open d shell can be several times too narrow.", "r²SCAN+rVV10 can choose the wrong magnetic order, or give one to a crystal that really has none."], "caution": "Some of these results are doubtful; see the notes after them.", "values": {"refractive_index_at_long_wavelengths": 2.44, "electronic_permittivity": 5.98, "refractive_index_at_589_nm": 3.15, "refractive_index_at_589_nm_by_polarisation": {"at 31° from c": 2.66, "at 50° from a": 2.99, "along b": 3.78}, "birefringence_at_long_wavelengths": 0.46, "birefringence_at_589_nm": 1.122, "abbe_number": null, "onset_of_direct_absorption_at_1_per_μm_eV": 1.93, "onset_above_band_gap_eV": 0.02, "onset_of_direct_absorption_at_10_per_μm_eV": 2.08, "direct_absorption_at_589_nm_per_μm": 13, "efficiency_of_an_ideal_solar_cell_0.5_μm_thick_by_direct_absorption_percent": 23.9}, "structure": {"cell": {"a": 11.275, "b": 7.883, "c": 8.486, "beta": 109.84}, "sites": [["Ru", "4a", 0, 0, 0], ["Br", "4b", 0, 0.5, 0], ["Cl", "4e", 0, 0.1375, 0.25], ["Cl", "8f", 0.0961, 0.2469, 0.9446], ["Cl", "8f", 0.1949, 0.105, 0.6329]], "relaxed_in": "r²SCAN+rVV10", "starting_structure": "a calculated one from the Alexandria database"}, "ground_state": {"method": "r²SCAN+rVV10", "program": "dft", "energy_above_hull_meV_per_atom": 17, "magnetic_order": "antiferromagnetic"}, "notes_on_the_results": {"notes": ["Every transition is moved up by 1.14 eV, which makes the least direct gap 1.93 eV, as in HSE06. That is also its band gap, to within 0.02 eV.", "The transition across r²SCAN+rVV10's least direct gap is weak: its Kane energy 2|p|²/m is 0.08 eV, as a mean over polarisations. The first transition at that point whose mean Kane energy is 1 eV or more lies 1.57 eV higher.", "Some polarisation reaches 1 per μm at 1.93 eV, and at 2.05 eV all of them do, a spread of 0.12 eV. The first polarisation lies along b and the last along a, 90° apart.", "Up to 9 eV, the mean ε₂, smoothed by 0.1 eV, has peaks of 3.4 at 2.2 eV, 6.4 at 3.3 eV, 5.5 at 4.1 eV and 5.5 at 4.8 eV.", "Light of 589 nm lies above the direct gap, so the index there is the real part of a complex one, which we haven't tested and which can change fast with the wavelength. The mean index doesn't rise from 656 nm to 486, where it is 2.93 and 2.84, so it has no Abbe number.", "The mean indices, the absorption, its onsets and the efficiency are from n and k averaged over the three principal polarisations, whose permittivities are the eigenvalues of the complex tensor. The electronic permittivity is the mean of those eigenvalues in the static limit, and so needn't be the mean index squared. At 589 nm the three polarisations have indices of 2.69, 2.97 and 3.78, and coefficients 4πk/λ of 3.1, 5.9 and 31 per μm. The principal polarisations aren't all linear here, so their indices differ from those of linear ones, which give the birefringence. The onsets that are given for single polarisations are for linear ones, which needn't be these. Where the polarisations differ much, a real film or powder can be far from their mean, depending on its grains' size and orientation.", "Sunlight (AM1.5G) offers 16.8 mA/cm² above the band gap of 1.91 eV, of which a film 500 nm thick on a mirror, with no reflection at its front, absorbs 16.1. With only the radiative loss of a perfect absorber with that gap, a film's efficiency would be 23.9%. That is as uncertain as the absorption near the edge.", "The shift exceeds the gap that it corrects, so the strength of the absorption near the edge is uncertain. Where that absorption is strong, the index is uncertain too, even at long wavelengths. In a magnet one shift for all transitions is crude, and those within an ion's own shell, which colour many such crystals, are missing. Local fields would lower the index and the absorption most for light polarised perpendicular to its layers. In our tests on four layered semiconductors, that index less the one within the layers was 0.2 to 0.6 too high, so a large birefringence may be half the real one, and a small one many times too small or of the wrong sign.", "The remaining notes are on the crystal's structure and ground state.", "The ground state leaves out spin–orbit coupling, which is strong on Ru, and can change or remove the moments, and with them the order and any gap."]}, "run_times": {"this_property": ["HSE06 single point with band energies (28 atoms, 12 k-points, bands at 8 k-points, spin-polarised): 2.2 min on 32 vCPUs (Intel Xeon).", "r²SCAN+rVV10 single point with independent-particle optics (28 atoms, 72 k-points, 36-point k-mesh for the optics, 265 bands, k·p interpolation between the k-points, spin-polarised): 2.9 min on 16 vCPUs (Intel Xeon).", "r²SCAN+rVV10 single point with independent-particle optics (28 atoms, 72 k-points, 1 k-point for the optics, 62 empty bands, spin-polarised): 2.4 min on 16 vCPUs (Intel Xeon).", "Together these used 2.6 vCPU-hours."]}}